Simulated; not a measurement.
{"formula": "Na3AlH6", "space_group": "Fm-3m", "property": "surface energy and band edges", "of": {"face": "(1 0 0)", "terminations": ["H, with 2 Na at 0.19 Å beneath it as cut", "NaAlH4, with H at 1.73 Å beneath it as cut"]}, "method": {"name": "r²SCAN on a slab, with HSE06 for the band edges that are marked so", "program": "dft", "known_error": "In our tests on ten faces, ionisation energies were on average 0.4 eV off in HSE06 and 0.8 in r²SCAN, and up to 1.1 and 1.7 too low (MgO), and seven faces' affinities 0.3 and 0.4 eV off on average, and up to 0.9 and 1.2; the surface energy is untested."}, "notes": ["The band edges are the crystal's own, and leave out the face's states in the gap, which either side may hold.", "The cut breaks 30.5 Na–H (2.11 to 2.72 Å) and 3.4 Al–H (1.74 Å) bonds per nm², for the two new faces together.", "The slab's two sides differ, so its energy and stress are their means, and any pair of numbers is in the order of the terminations.", "The slab is bare and stoichiometric. A learned potential (PET-OMat) chose its cut and starting positions, from which r²SCAN relaxed it, with its middle held. A reconstruction may have been missed.", "The remaining notes are on the crystal's structure and ground state.", "The gap in r²SCAN is typically 20 to 30% too narrow, by our tests."], "caution": "Some of these results are doubtful; see the notes after them.", "values": {"mean_surface_energy_J_per_m2": null, "ionisation_energy_eV": [4.71, 4.09], "electron_affinity_eV": [1.59, 0.96], "ionisation_energy_hse06_eV": [5.07, 4.47], "electron_affinity_hse06_eV": [1.52, 0.92], "filled_surface_states_above_valence_top_eV": 0.13, "mean_tensile_surface_stress_averaged_over_directions_N_per_m": 0.5, "outer_atoms_move_out_from_slab_middle_A": [{"H": 0.14}, {"Na": 0.24, "Al": -0.24, "H": -0.04}]}, "structure": {"cell": {"a": 7.686}, "sites": [["Na", "4a", 0, 0, 0], ["Na", "8c", 0.25, 0.25, 0.25], ["Al", "4b", 0.5, 0.5, 0.5], ["H", "24e", 0.2742, 0, 0]], "relaxed_in": "r²SCAN", "starting_structure": "a calculated one from the Materials Cloud three-dimensional crystals database, as copied in the data set Massive Atomic Diversity", "slab": {"atoms": 50, "thickness_A": 19.2, "surface_cell": {"a": 5.43, "b": 5.43, "gamma": 90.0}}}, "ground_state": {"method": "r²SCAN", "program": "dft", "energy_above_hull_meV_per_atom": 34, "magnetic_order": "none"}, "notes_on_the_results": {"notes": ["Relaxed in a learned potential, the crystal would itself distort in this face's cell. That may have lowered the surface energy by up to 0.22 J/m², so it isn't given as a value. The slab's free planes may have distorted too, so its other values are less sure.", "The remaining notes are on the crystal's structure and ground state.", "The crystal lies 34 meV per atom above another structure of this formula, a measured one (COD 1521855) in space group P2_1/c."]}, "run_times": {"this_property": ["The learned potential PET-OMat, first guess at the structure, which DFT may not use (10 atoms): 9 s on 4 vCPUs (AMD EPYC).", "The learned potential PET-OMat, screening and relaxations of candidate slabs, 3 runs (at most 128 atoms): from 2.9 min (1 face) to 10 min (7 faces) on 16 vCPUs (AMD EPYC), summing to 18 min.", "r²SCAN single point, 8 runs: from 8 s (20 atoms, 63 k-points) to 62 s (50 atoms, 16 k-points, cell with vacuum) on 4 vCPUs (Intel Xeon), summing to 2.7 min.", "r²SCAN single point, 9 runs (cell with vacuum): from 6 s (60 atoms, 9 k-points) to 42 s (160 atoms, 6 k-points) on 16 vCPUs, summing to 3.2 min.", "r²SCAN relaxation in a fixed cell (30 atoms, 9 k-points, cell with vacuum, 4 steps): 17 s on 4 vCPUs (Intel Xeon).", "r²SCAN relaxation in a fixed cell, 9 runs (cell with vacuum): from 8 s (50 atoms, 9 k-points, 5 steps) to 7.7 min (160 atoms, 4 k-points, 23 steps) on 16 vCPUs, summing to 11 min.", "r²SCAN single point with band energies, 5 runs (cell with vacuum): from 9 s (50 atoms, 16 k-points, bands at 17 k-points) to 1.8 min (160 atoms, 6 k-points, bands at 14 k-points) on 16 vCPUs, summing to 4.0 min.", "r²SCAN single point with band energies (10 atoms, 4×4×4 k-mesh, bands at 1 k-point): 4 s on 4 vCPUs (Intel Xeon).", "HSE06 single point, 2 runs: 5 s (10 atoms, 4×4×4 k-mesh) and 14 s (30 atoms, 9 k-points, cell with vacuum) on 16 vCPUs.", "Together these used 10 vCPU-hours.", "These runs were for 5 cuts of its faces together."]}}